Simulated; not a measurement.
{"formula": "Mg5ZnIn", "space_group": "P4/mmm", "property": "orbital make-up of the electronic states", "method": {"name": "r²SCAN, with Löwdin's projections of the states", "program": "our DFT code", "known_error": "In our tests on 61 crystals, our DFT code and VASP agreed within 0.05 eV on a centre and 1 point on a share nine times in ten, but another choice of orbitals often changes a share by 10 to 60% of itself, and typically moves a centre by 0.1 eV, or by 0.3 for an early metal's d and 0.7 for a metal's p."}, "notes": ["Our DFT code projects the states on free atoms' orbitals, made orthogonal by Löwdin's method, and our own script averages over energy, so counts and shares are approximate.", "A shell's centre is the mean energy of the middle 80% of its filled states, over all its element's atoms, and its marks are the means around their 10% and 90% points. Its count includes its share of the bonds, so a formally empty shell has one too.", "In our tests against measurement (in arXiv:1505.05245 and arXiv:2007.11150), r²SCAN put the d states of Zn and Cd 1.6 to 3.2 eV too high.", "Energies are from the Fermi level, and states are counted down to −17 eV. A shell may have gaps between its marks, so its centre is a mean and needn't be a level. Weight in a distant band can pull a mark far out, and the centre too.", "Densities of states are of both spins, and are converged to about 5%, except beside narrow peaks and in dips. Those at the Fermi level are averaged over about 0.1 eV, so beside a steep edge they take in its tail.", "These states are calculated without spin–orbit coupling, which would split In 5p."], "caution": "Some of these results are doubtful; see the notes after them.", "values": {"filled_shells": {"Zn 3d": {"electrons_per_atom": 10.0, "centre_eV": -7.63, "lower_mark_eV": -7.7, "upper_mark_eV": -7.5}, "In 5s": {"electrons_per_atom": 1.7, "centre_eV": -5.55, "lower_mark_eV": -7.7, "upper_mark_eV": -1.9}, "In 5p": {"electrons_per_atom": 3.6, "centre_eV": -2.54, "lower_mark_eV": -5.3, "upper_mark_eV": -0.6}}, "states_at_the_fermi_level_per_eV_per_atom": 0.37, "mean_states_per_eV_per_atom_in_ranges_from_the_fermi_level": {"−1.5 to 0 eV": 0.39, "−0.3 to 0 eV": 0.38, "0 to 0.3 eV": 0.34, "0 to 1.5 eV": 0.36}, "shares_at_the_fermi_level_percent": {"In 5p": 21, "In 5s": 3, "the rest": 76}, "states_at_the_fermi_level_per_eV_per_atom_of_its_element": {"Zn 3d": 0.004, "In 5s": 0.073, "In 5p": 0.54}}, "structure": {"cell": {"a": 4.531, "c": 7.553}, "sites": [["Mg", "1a", 0, 0, 0], ["Mg", "4i", 0, 0.5, 0.2919], ["Zn", "1d", 0.5, 0.5, 0.5], ["In", "1c", 0.5, 0.5, 0]], "relaxed_in": "r²SCAN", "starting_structure": "a calculated one from the Alexandria database"}, "ground_state": {"method": "r²SCAN", "program": "our DFT code", "energy_above_hull_meV_per_atom": 67, "magnetic_order": "none"}, "notes_on_the_results": {"notes": ["Within 1.5 eV of the Fermi level the density of states, per eV and atom and averaged over about 0.1 eV, is highest (0.44) at −1.05 eV. Within 1.5 eV of the Fermi level it is lowest (0.32) at +0.55 eV.", "The rest of the states lies in shells that aren't named, such as most elements' outer s, or in no orbital, as between the atoms. At the Fermi level it is so large that the named shells are a poor description. Most metals' empty p shells aren't projected on, so their neighbours' counts and shares take in part of that weight."]}, "run_times": {"this_property": ["Our DFT code, r²SCAN single point with density of states (7 atoms, 320 k-points, 2,025-point k-mesh for the density of states): 26 s on 4 vCPUs (Intel Xeon)."]}}